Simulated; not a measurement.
{"formula": "MnCrTi(PO4)3", "space_group": "R3c", "property": "dielectric response", "method": {"name": "r²SCAN+U (U = 1.7 eV on Mn, 1 eV on Cr and 1.4 eV on Ti) finite displacements for the vibrations and the Born charges, by forces and Berry phases, and HSE06 perturbation theory for the electronic permittivity, at 0 K, in its magnetic order", "program": "dft", "known_error": "In our tests of this method on magnetic insulators in which HSE06 gave a value, most of them with a U, the electronic permittivity was typically 5% from the measured one (12 crystals, whose mean errors reached 10%), and the static one typically 7% (15, many measured at room temperature, whose mean errors reached 21%)."}, "notes": ["Perturbation theory here doesn't take r²SCAN with spin, so the electronic permittivity is HSE06's, on the same structure.", "The indices and the reflectance, at normal incidence, hold well below the gap and above the vibrations, and the polarisability is by Clausius and Mossotti's relation. A single permittivity is a mean over directions, and the single index and the reflectance follow from the mean electronic permittivity. The principal indices are listed lowest first, and the birefringence is their spread.", "Tensors have x along a and y in the plane of a and b, and a Born tensor is that of the atom at its site's listed position, with a row for each direction of the field. An element's sites are numbered in the structure's order.", "The listed frequencies are harmonic, at Γ and transverse, with each degenerate set given once. Stability away from Γ wasn't calculated.", "The static permittivity is for a cell that keeps its shape, so it leaves out any part from a piezoelectric strain.", "The remaining notes are on the crystal's structure and ground state.", "In our tests on oxides, the gap in r²SCAN with a U missed measured ones by 0.5 eV on average, and was about as often too wide as too narrow.", "r²SCAN+U can choose the wrong magnetic order, or give one to a crystal that really has none."], "caution": "The crystal's structure or ground state is in some doubt; see the notes after the results.", "values": {"static_permittivity": 10.1, "electronic_permittivity": 3.22, "ionic_permittivity": 6.88, "refractive_index": 1.79, "principal_refractive_indices": [1.785, 1.785, 1.814], "birefringence": 0.028, "reflectance_below_the_gap": 0.081, "electronic_polarisability_Å3_per_formula_unit": 22.3, "static_permittivity_tensor": [[10.4, 0, 0], [0, 10.4, 0], [0, 0, 9.42]], "electronic_permittivity_tensor": [[3.19, 0, 0], [0, 3.19, 0], [0, 0, 3.29]], "born_charges_e": [{"site": "Mn", "mean": 2.58, "tensor": [[2.22, 0.12, 0], [-0.12, 2.22, 0], [0, 0, 3.28]]}, {"site": "Cr", "mean": 3.58, "tensor": [[3.49, 0.11, 0], [-0.11, 3.49, 0], [0, 0, 3.77]]}, {"site": "Ti", "mean": 5.57, "tensor": [[5.56, -0.2, 0], [0.2, 5.56, 0], [0, 0, 5.57]]}, {"site": "P", "mean": 4.34, "tensor": [[4.56, -0.27, 0.14], [-0.28, 4.65, -0.57], [0.84, -0.03, 3.81]]}, {"site": "O1", "mean": -1.83, "tensor": [[-1.39, 0.52, 0.52], [0.59, -1.97, -0.92], [0.44, -0.9, -2.13]]}, {"site": "O2", "mean": -2.22, "tensor": [[-1.44, 0.8, 0.11], [0.97, -3.32, -0.43], [0.33, -0.73, -1.91]]}, {"site": "O3", "mean": -2.2, "tensor": [[-1.53, -0.86, -0.86], [-0.98, -2.7, -1.59], [-0.74, -1.43, -2.38]]}, {"site": "O4", "mean": -1.99, "tensor": [[-1.39, -0.75, -0.07], [-0.88, -3.0, -0.07], [-0.29, -0.38, -1.59]]}], "infrared_active_frequencies_cm-1": [96, 104, 114, 123, 141, 161, 181, 181, 187, 203, 216, 221, 236, 241, 244, 265, 271, 282, 285, 319, 338, 345, 363, 375, 380, 392, 435, 442, 444, 458, 481, 531, 534, 544, 554, 564, 579, 639, 661, 675, 927, 935, 973, 989, 1001, 1016, 1025, 1053, 1090, 1146, 1151, 1208], "permittivity_that_each_adds": [0.0, 0.0, 0.17, 0.74, 0.0, 0.11, 0.01, 0.07, 0.01, 0.01, 0.13, 0.62, 0.02, 0.12, 0.0, 0.23, 0.02, 0.0, 0.19, 0.21, 0.75, 0.05, 0.64, 0.18, 0.82, 0.53, 0.02, 0.01, 0.01, 0.01, 0.01, 0.0, 0.0, 0.01, 0.0, 0.0, 0.02, 0.08, 0.01, 0.0, 0.39, 0.0, 0.11, 0.25, 0.01, 0.03, 0.05, 0.02, 0.0, 0.04, 0.04, 0.1], "other_optical_frequencies_cm-1": [86, 134, 181, 206, 252, 271, 299, 378, 390, 433, 479, 542, 557, 702, 1025, 1081, 1156, 1245], "highest_polar_longitudinal_frequency_cm-1": 1281}, "structure": {"cell": {"a": 8.532, "c": 20.923}, "sites": [["Mn", "6a", 0, 0, 0.0009], ["Cr", "6a", 0, 0, 0.1414], ["Ti", "6a", 0, 0, 0.3543], ["P", "18b", 0.0002, 0.2917, 0.248], ["O", "18b", 0.0002, 0.1943, 0.1883], ["O", "18b", 0.0238, 0.1857, 0.9207], ["O", "18b", 0.1444, 0.4774, 0.9755], ["O", "18b", 0.1666, 0.4828, 0.2449]], "relaxed_in": "r²SCAN+U (U = 1.7 eV on Mn, 1 eV on Cr and 1.4 eV on Ti)", "starting_structure": "a calculated one from the Materials Project"}, "ground_state": {"method": "r²SCAN+U", "program": "dft", "energy_above_hull_meV_per_atom": 0, "magnetic_order": "ferrimagnetic", "kind_of_order_is_decided_in_this_method": false}, "notes_on_the_results": {"notes": ["Of the 6.88 that the ions add to the mean permittivity, 0.82 comes from the vibration at 380 cm⁻¹ (kinetic energy 52% O and 35% Cr), 0.75 from that at 338 cm⁻¹ (69% O and 18% Ti) and 0.74 from that at 123 cm⁻¹ (80% Mn and 13% O). The lowest vibration that adds 0.1 or more is at 114 cm⁻¹ (70% Mn and 23% O), and adds 0.17. The polar vibrations' mean frequency, weighted by what each adds and taken over inverse squares, is 240 cm⁻¹.", "The lowest optical vibration's kinetic energy is 99% O, and the highest one's 66% O and 34% P.", "For comparison, the crystal was relaxed again and calculated wholly in PBEsol, with a U of 2.8 eV on Cr and 3.9 eV on Mn. Its volume there is 0.1% larger. Its gap on the k-mesh is then 2.20 eV. That gives a mean electronic permittivity of 3.75 and a static one of 11.2, with the lowest vibration at 79 cm⁻¹. That relaxation, and any run in PBEsol with phonons or Berry phases, count in this record's times, but not in its values.", "The remaining notes are on the crystal's structure and ground state.", "The magnetic order is undecided, since the lowest states are too close to rank with confidence.", "The gap depends on the order: in r²SCAN+U and on the same k-points, another state, with opposed spins and no net moment, has a gap that is 0.07 eV wider."]}, "run_times": {"this_property": ["r²SCAN+U finite-difference Γ-point phonons with their ground state (36 atoms, 50 k-points, spin-polarised): 17 min on 16 vCPUs (AMD EPYC).", "r²SCAN+U single point with Berry-phase polarisation, 37 runs (36 atoms, 4×4×4 k-mesh, spin-polarised): 24 to 75 s each on 16 vCPUs (AMD EPYC), summing to 36 min.", "HSE06 single point (36 atoms, 2×2×2 k-mesh, spin-polarised): 46 s on 16 vCPUs (AMD EPYC).", "HSE06 DFPT permittivity and Born charges with their ground state (36 atoms, 2×2×2 k-mesh, further k-points of its own for the field's response, spin-polarised): 6.0 min on 32 vCPUs (AMD EPYC).", "PBEsol+U single point (36 atoms, 3×3×3 k-mesh, spin-polarised): 34 s on 4 vCPUs (AMD EPYC).", "PBEsol+U single point (36 atoms, 108 k-points, spin-polarised): 15 s on 16 vCPUs (AMD EPYC).", "PBEsol+U relaxation (36 atoms, 3×3×3 k-mesh, spin-polarised, 6 steps): 23 s on 16 vCPUs (AMD EPYC).", "PBEsol+U single point with band energies, 2 runs (36 atoms, 108 k-points, spin-polarised): 39 s (bands at 21 k-points) and 49 s (bands at 35 k-points) on 16 vCPUs (AMD EPYC).", "PBEsol+U DFPT Γ-point phonons, permittivity and Born charges with their ground state (36 atoms, 50 k-points, further k-points of its own for the field's response, spin-polarised): 6.0 min on 16 vCPUs (AMD EPYC).", "Together these used 20 vCPU-hours."]}}